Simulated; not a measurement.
{"material": "amorphous SiO₂/largely crystalline HfO₂ with an oxide layer of 50% V and 50% Y, at 3.6×10¹⁴ cations/cm²", "family": "thinner and thicker dipole layers between amorphous silica and largely crystalline hafnia", "design": {"dopant": "V", "codopant": "Y", "share": 50, "cations": 4}, "added_cations_1e14_per_cm2": {"V": 1.81, "Y": 1.81}, "method": "Learned potentials made this structure. NEP89 quenched the two films, and PET-MAD relaxed them, and then, with every mass set to 25 u, melted the middle of the stack at 5000 K, held it at 3200 K for 4.5 ps, cooled it to 1400 K in 9 ps and then to 100 K, and relaxed it. r²SCAN at 500 eV (PAW, Γ point, dipole correction) then relaxed it for up to 12 steps, towards 0.12 eV/Å. Atoms tagged 0 stayed where the potentials put them, and those tagged 2 moved as one body. The undoped stacks' and crystalline oxides' values were calculated beforehand in the DFT code, with the same PAW files. A threshold shift is the vacuum step of a blank, which is the same stack with a layer of HfO₂, less this stack's. The blank's layer has as many cations as this one. What HSE06 adds to the blank is taken from a blank with eight. No cell was tested for whether bonds still join the silica to the hafnia.", "check_against_measurements": "At this dose the method failed its check. With La, Al and Y, mean shifts from the blank were 0.165 V off, where predicting no shift gives 0.166, though the three came out in the measured order. From the stack with no layer, which wasn't the check's zero, they were 0.05 V off. The measured values were interpolated or scaled from other doses, and the other elements and quantities are unchecked at this one. No measured shift was compared for V. Measured with Y alone, in other stacks: −0.14 V for 0.1 nm of its oxide, and −0.22 V for 0.7 nm (Zheng et al., IEEE Transactions on Electron Devices, 2022).", "limits": "There is no silicon channel, gate metal or fixed charge, and the layer was put at the interface by hand. The potentials have no explicit long-range electrostatics. PET-MAD's energies favour large dipoles more than r²SCAN's do, so it probably exaggerates differences between layers. The slab's free faces can set its gap. The melt's height is fixed by an assumed volume for each oxide, which the added thickness mostly repeats.", "note": "This is one small glass. Its step scatters from glass to glass by 0.6 to 1.2 V, depending on the layer, so only the mean of many is a prediction. A state's shares are as the DFT code divides it among the atoms, and another division would give other shares.", "zero_of_the_shifts": "The blank only adds HfO₂ to HfO₂, which should shift nothing, yet its vacuum step lies 0.21 ± 0.05 V from that of the stack with no layer, for an unknown cause. So the zero of these shifts is unsure by about that much, and those from the blank were mostly more negative than the measured ones. This layer's mean shift is negative from the blank and positive from the stack with no layer, so the calculation doesn't show which way it moves a threshold.", "threshold_shift_of_all_cells_V": {"mean": -0.202, "standard_error": 0.075, "cells": 128, "mean_from_the_stack_with_no_layer": 0.011}, "r2SCAN": {"vacuum_step_hafnia_less_silica_eV": -1.228, "slab_gap_eV": 1.628, "highest_filled_state_shares": {"Si": 0.01, "O": 0.95, "Hf": 0.03, "Y": 0.01, "V": 0.0}, "lowest_empty_state_shares": {"Si": 0.0, "O": 0.25, "Hf": 0.02, "Y": 0.0, "V": 0.73}, "threshold_shift_V": 0.076, "largest_force_left_eV_per_angstrom": 0.098, "dopants": {"V": {"effective_coordination_number": 4.59, "oxygen_bond_angstrom": 1.79, "share_of_its_oxygens_on_Si": 0.11, "share_of_its_oxygens_on_Hf": 0.89}, "Y": {"effective_coordination_number": 4.98, "oxygen_bond_angstrom": 2.272, "share_of_its_oxygens_on_Si": 0.5, "share_of_its_oxygens_on_Hf": 0.8}}, "Si_O_Si_bridges": 40, "oxygens_on_one_Si": 16, "O_O_bonds": 0}, "structure_from_the_learned_potentials": {"cell_angstrom": [10.5, 10.5, 28.0], "elements": "Si O O O O Si O Si O O O O O O O O Si O O O O Si Si O Si Si Si Si O O O O O O O O O Si O O O Si Si O O O Si O Si Si Si Si O O Si O O O O O O O Si Si O O Si Si O Si O O Hf O O O Hf O O Hf O Hf Hf Hf O O O Hf Hf Hf O O O O O O O O O O O Hf O Hf Hf O O O Hf Hf O Hf O Hf O O O O O Hf Hf O O O O O Hf O O O O Hf Hf O Hf O O O O O O O Hf Hf Y O O O Y O O O O O V V", "tags": "111110011001101000000000011101110111111111001001100110110110101100000001212111111121211212121212122122221121111111212222212221112212211122221222111111111111", "positions_angstrom": [[10.028, 8.558, 14.368], [6.152, 3.994, 11.798], [7.42, 10.277, 12.52], [2.995, 0.772, 17.23], [4.049, 0.124, 10.411], [8.188, 0.898, 6.908], [1.486, 5.811, 5.259], [2.617, 0.361, 11.136], [9.835, 4.555, 13.975], [5.612, 6.841, 7.256], [10.018, 4.666, 8.518], [8.15, 3.072, 10.266], [8.562, 5.724, 19.002], [2.063, 1.444, 7.879], [8.779, 9.206, 10.424], [3.98, 1.221, 5.93], [5.26, 0.381, 6.501], [0.76, 6.857, 7.574], [5.217, 0.581, 8.102], [10.128, 4.132, 6.012], [8.543, 2.496, 7.235], [6.962, 6.324, 8.054], [1.515, 7.2, 6.168], [6.756, 0.891, 6.096], [4.861, 9.972, 9.21], [1.84, 6.05, 11.462], [9.56, 2.32, 10.695], [6.331, 9.48, 13.446], [9.312, 0.175, 5.934], [2.415, 1.944, 11.418], [5.438, 4.832, 14.284], [4.578, 2.57, 13.438], [3.102, 7.544, 6.382], [2.337, 10.136, 12.498], [7.089, 2.701, 14.062], [0.565, 7.952, 16.869], [6.254, 9.401, 9.822], [9.812, 4.834, 12.353], [1.532, 10.349, 10.044], [10.369, 1.749, 9.395], [6.789, 5.399, 9.493], [5.916, 3.57, 13.376], [1.259, 4.335, 5.972], [4.125, 8.691, 8.517], [1.632, 5.775, 9.837], [7.865, 5.227, 7.189], [2.407, 1.551, 6.249], [9.735, 9.092, 12.85], [10.266, 5.607, 15.181], [0.943, 5.465, 8.395], [9.067, 4.085, 7.267], [7.72, 9.165, 9.202], [8.387, 5.237, 11.702], [0.387, 9.993, 7.798], [8.865, 9.97, 11.828], [6.915, 8.089, 13.98], [1.448, 0.438, 5.553], [9.397, 1.018, 11.7], [2.567, 4.769, 12.17], [7.754, 7.709, 8.487], [10.318, 3.418, 11.66], [8.077, 10.421, 8.253], [7.33, 4.449, 10.745], [5.03, 6.042, 15.291], [0.643, 8.482, 5.616], [5.111, 9.277, 6.177], [0.287, 9.986, 6.175], [4.492, 8.036, 7.06], [2.027, 2.975, 5.515], [0.948, 0.635, 8.799], [1.867, 4.512, 7.475], [2.087, 2.585, 14.85], [8.4, 9.734, 21.203], [5.845, 8.831, 17.317], [4.519, 9.728, 22.689], [1.356, 5.797, 15.335], [9.855, 0.904, 18.347], [5.78, 2.946, 18.953], [0.5, 0.916, 16.481], [3.113, 8.612, 13.51], [5.971, 1.208, 17.27], [2.014, 6.462, 17.135], [0.565, 0.973, 22.3], [2.671, 3.038, 12.991], [7.285, 0.986, 20.919], [6.018, 6.16, 18.57], [8.69, 9.769, 19.035], [5.816, 0.98, 22.313], [4.545, 8.025, 18.543], [3.157, 6.219, 21.208], [3.858, 9.787, 19.173], [1.71, 9.721, 22.727], [3.411, 6.232, 19.023], [4.519, 6.222, 22.69], [3.042, 8.202, 17.244], [1.712, 6.218, 22.727], [0.452, 2.626, 18.431], [6.964, 6.234, 22.741], [1.714, 2.719, 22.726], [4.128, 5.64, 16.618], [4.569, 4.478, 20.725], [0.567, 7.971, 22.304], [4.565, 0.976, 20.728], [0.566, 4.471, 22.303], [1.95, 2.514, 16.865], [1.108, 8.844, 14.592], [4.522, 2.73, 22.682], [9.57, 7.022, 14.686], [7.2, 8.482, 15.93], [10.0, 8.195, 18.567], [0.693, 9.841, 18.495], [1.728, 9.688, 16.472], [4.208, 7.196, 14.566], [10.374, 4.577, 18.589], [9.812, 0.985, 20.716], [3.199, 2.719, 19.144], [9.816, 7.979, 20.72], [4.569, 7.97, 20.73], [9.769, 9.734, 22.674], [5.816, 4.481, 22.315], [8.402, 6.234, 21.208], [9.022, 9.486, 15.315], [7.287, 7.982, 20.923], [6.965, 2.732, 22.735], [6.962, 9.732, 22.732], [6.512, 6.482, 15.988], [4.195, 4.385, 18.365], [4.047, 2.972, 16.825], [2.038, 0.971, 20.912], [9.771, 6.229, 22.681], [7.151, 4.134, 17.102], [8.4, 2.735, 21.204], [3.155, 9.722, 21.21], [9.737, 5.027, 16.646], [4.445, 1.184, 18.62], [0.659, 6.4, 18.806], [9.814, 4.482, 20.719], [2.043, 7.969, 20.918], [7.287, 4.488, 20.924], [2.039, 4.47, 20.913], [1.928, 4.456, 17.694], [9.773, 2.73, 22.676], [5.818, 7.978, 22.317], [3.155, 2.722, 21.205], [8.393, 1.172, 14.796], [8.322, 7.518, 17.379], [6.462, 10.4, 14.879], [0.311, 6.045, 12.049], [4.564, 1.168, 15.377], [8.405, 1.518, 16.9], [4.862, 9.46, 12.898], [3.278, 9.972, 15.128], [2.564, 7.378, 11.96], [8.425, 2.659, 19.051], [7.125, 2.594, 17.855], [7.409, 5.936, 17.677]]}, "structure_after_r2SCAN": {"cell_angstrom": [10.5, 10.5, 28.0], "elements": "Si O O O O Si O Si O O O O O O O O Si O O O O Si Si O Si Si Si Si O O O O O O O O O Si O O O Si Si O O O Si O Si Si Si Si O O Si O O O O O O O Si Si O O Si Si O Si O O Hf O O O Hf O O Hf O Hf Hf Hf O O O Hf Hf Hf O O O O O O O O O O O Hf O Hf Hf O O O Hf Hf O Hf O Hf O O O O O Hf Hf O O O O O Hf O O O O Hf Hf O Hf O O O O O O O Hf Hf Y O O O Y O O O O O V V", "tags": "111110011001101000000000011101110111111111001001100110110110101100000001212111111121211212121212122122221121111111212222212221112212211122221222111111111111", "positions_angstrom": [[10.082, 8.57, 14.21], [6.097, 3.905, 11.616], [7.486, 10.325, 12.382], [3.01, 0.772, 16.957], [4.035, 0.192, 10.354], [8.188, 0.898, 6.908], [1.486, 5.811, 5.259], [2.616, 0.496, 11.059], [9.772, 4.554, 13.799], [5.612, 6.841, 7.256], [10.018, 4.666, 8.518], [8.146, 3.076, 10.153], [8.569, 5.701, 18.714], [2.063, 1.444, 7.879], [8.839, 9.214, 10.338], [3.98, 1.221, 5.93], [5.26, 0.381, 6.501], [0.76, 6.857, 7.574], [5.217, 0.581, 8.102], [10.128, 4.132, 6.012], [8.543, 2.496, 7.235], [6.962, 6.324, 8.054], [1.515, 7.2, 6.168], [6.756, 0.891, 6.096], [4.861, 9.972, 9.21], [1.789, 6.143, 11.391], [9.567, 2.368, 10.586], [6.365, 9.436, 13.196], [9.312, 0.175, 5.934], [2.346, 2.089, 11.143], [5.407, 4.84, 14.021], [4.42, 2.597, 13.223], [3.102, 7.544, 6.382], [2.456, 10.428, 12.516], [6.892, 2.589, 13.903], [0.565, 7.927, 16.59], [6.258, 9.404, 9.826], [9.767, 4.886, 12.2], [1.5, 10.354, 10.065], [10.354, 1.757, 9.312], [6.733, 5.398, 9.44], [5.794, 3.524, 13.174], [1.259, 4.335, 5.972], [4.125, 8.691, 8.517], [1.658, 5.785, 9.798], [7.865, 5.227, 7.189], [2.407, 1.551, 6.249], [9.826, 9.177, 12.715], [10.251, 5.619, 14.965], [0.943, 5.465, 8.395], [9.067, 4.085, 7.267], [7.715, 9.164, 9.179], [8.316, 5.233, 11.596], [0.387, 9.993, 7.798], [8.939, 10.024, 11.701], [6.986, 8.053, 13.682], [1.448, 0.438, 5.553], [9.426, 1.094, 11.633], [2.526, 4.902, 12.146], [7.754, 7.709, 8.487], [10.334, 3.493, 11.506], [8.077, 10.421, 8.253], [7.287, 4.422, 10.636], [5.031, 6.052, 15.023], [0.643, 8.482, 5.616], [5.111, 9.277, 6.177], [0.287, 9.986, 6.175], [4.492, 8.036, 7.06], [2.027, 2.975, 5.515], [0.948, 0.635, 8.799], [1.867, 4.512, 7.475], [1.924, 2.637, 14.621], [8.395, 9.694, 20.888], [5.876, 8.757, 17.052], [4.514, 9.687, 22.374], [1.345, 5.786, 15.067], [9.856, 0.867, 18.043], [5.788, 2.938, 18.599], [0.518, 0.873, 16.242], [3.165, 8.696, 13.314], [5.986, 1.166, 16.971], [2.02, 6.435, 16.862], [0.56, 0.932, 21.985], [2.523, 3.101, 12.796], [7.28, 0.945, 20.605], [6.043, 6.053, 18.24], [8.683, 9.734, 18.705], [5.812, 0.94, 21.998], [4.558, 7.977, 18.253], [3.152, 6.178, 20.894], [3.867, 9.746, 18.858], [1.705, 9.68, 22.412], [3.426, 6.192, 18.724], [4.514, 6.181, 22.376], [3.055, 8.163, 16.972], [1.706, 6.177, 22.413], [0.436, 2.598, 18.165], [6.959, 6.193, 22.426], [1.709, 2.678, 22.412], [4.126, 5.644, 16.334], [4.564, 4.437, 20.41], [0.562, 7.93, 21.989], [4.56, 0.935, 20.413], [0.561, 4.43, 21.988], [1.931, 2.493, 16.612], [1.172, 8.841, 14.387], [4.517, 2.689, 22.367], [9.58, 7.039, 14.455], [7.224, 8.433, 15.657], [10.002, 8.156, 18.272], [0.701, 9.8, 18.238], [1.773, 9.671, 16.258], [4.249, 7.239, 14.306], [10.418, 4.565, 18.329], [9.807, 0.944, 20.401], [3.208, 2.68, 18.83], [9.812, 7.939, 20.405], [4.564, 7.93, 20.416], [9.764, 9.694, 22.359], [5.811, 4.44, 22.0], [8.397, 6.193, 20.894], [9.049, 9.475, 15.143], [7.282, 7.942, 20.608], [6.96, 2.691, 22.42], [6.957, 9.691, 22.418], [6.534, 6.442, 15.699], [4.219, 4.344, 18.055], [4.044, 2.965, 16.503], [2.033, 0.93, 20.597], [9.766, 6.188, 22.367], [7.206, 4.095, 16.766], [8.395, 2.694, 20.89], [3.15, 9.681, 20.895], [9.718, 5.049, 16.416], [4.459, 1.144, 18.32], [0.688, 6.389, 18.538], [9.809, 4.442, 20.404], [2.038, 7.928, 20.604], [7.282, 4.447, 20.61], [2.034, 4.429, 20.599], [1.911, 4.432, 17.416], [9.768, 2.69, 22.361], [5.813, 7.937, 22.003], [3.15, 2.682, 20.89], [8.347, 1.118, 14.468], [8.338, 7.455, 17.084], [6.454, 10.313, 14.648], [0.236, 6.123, 11.912], [4.606, 1.172, 15.093], [8.412, 1.5, 16.57], [4.917, 9.435, 12.602], [3.371, 9.935, 14.957], [2.467, 7.519, 11.805], [8.398, 2.574, 18.744], [7.148, 2.544, 17.518], [7.446, 5.855, 17.36]]}, "run_times": ["melt and quench of 2 cells with the learned potential PET-MAD, 64 runs (156 atoms): 1,928 to 7,287 s each on 4 vCPUs (AMD EPYC, Intel Xeon).", "r²SCAN relaxation, 128 runs (156 atoms): 80 to 894 s each on 16 vCPUs (AMD EPYC, Intel Xeon).", "HSE06 single point, 4 runs (156 atoms): 507 to 569 s each on 16 vCPUs (AMD EPYC)."]}